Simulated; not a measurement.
{"formula": "Si3N4", "crystal": "β-Si3N4", "space_group": "P6_3/m", "property": "how much a point defect lowers the lattice thermal conductivity", "of": {"defect": "O on N's site", "site": "2c (0.3333, 0.6667, 0.25)", "charge": -1, "unpaired_electrons": 0, "guest's_distance_from_that_site_in_r²SCAN_Å": 0.21, "masses_amu": {"O": 16.0, "N": 14.0}, "1e20_per_cm3_as_percent_of_the_atoms": 0.1}, "series": ["Defects on N's site in β-Si3N4, at a charge of −1, as scatterers of heat", "O on N's site in β-Si3N4, at each charge, as a scatterer of heat", "O on N's site in different crystals, at a charge of −1, as a scatterer of heat"], "method": {"programs": "VASP 6.6.1 for the forces, phono3py 4.13 for three-phonon scattering and the Boltzmann equation, FourPhonon 1.3 for four-phonon scattering, and our own scripts for the sum over the three lowest branches, isotope scattering (by Tamura's formula), relaxations, force constants and T-matrix", "steps": ["The defect's spin and starting structure were taken from a separate search of ours in VASP, among several structures. By that search's energies in r²SCAN, set against HSE06's band edges, this is its stable charge for Fermi levels from 4 to 5.77 eV above the valence-band top, in a gap of 5.77 eV.", "It was relaxed in r²SCAN in supercells of 84 and 210 sites, and from r²SCAN's structure in HSE06 and in PBEsol in 84, each at that method's own lattice constants, in a uniform background charge. Its distances and stretching constants are given for the large supercell in r²SCAN, and for the small one in the other two.", "In each of those, force constants were calculated for the guest and its first neighbours, and for any far-moved or spin-bearing atoms and their neighbours, by moves of ±0.02 Å, with symmetry used for equivalent atoms. In r²SCAN's small supercell that was done for the nearest 21 atoms, out to about the second neighbours, and every method takes the outer ones' part from there. HSE06 and PBEsol take the change from the small supercell to the large one from r²SCAN. Further out, to about 9 Å, the change in the force constants comes from the defect's strain and the pure crystal's third-order constants.", "Each phonon's rate of scattering is the T-matrix's, which holds to all orders for one defect in an endless crystal (after Mingo and others, 2010). It's averaged over the defect's orientations, multiplied by the concentration, and added to the phonon's other rates. A rate that is given for a frequency is a weighted mean over the phonons within about 12% of it, each scaled to it as the fourth power (or within about 20% and as the square, for the pure crystal's). So near a sharp resonance it can be far from the rate at that very frequency. Mass and bonds interfere, so their separate parts don't add up to the whole. A resonance here is a frequency at which one scattering channel's phase shift rises through an odd multiple of π/2, where that channel scatters as strongly as it can. It may be sharp or very broad, and is counted only if the shift goes on by at least 0.1π before it falls back. The shifts are found with the crystal's spectrum smoothed over about 0.2% of its highest frequency, so a resonance that needs a sharper feature of that spectrum, such as a flat band's edge, isn't counted. In 200 tests on coarser grids of frequencies and wavevectors, 96% gave the same result within 3%. In the others the lowest resonance moved by up to 60%, or was found on only one grid.", "The pure crystal was relaxed in each method, at 0 K and with no thermal expansion. HSE06's was relaxed in r²SCAN with the hybrid's change in the forces and stress added, as found in a supercell of 84 atoms.", "Its harmonic force constants come from moving each atom by ±0.02 Å, in r²SCAN in a supercell of 210 atoms. HSE06's and PBEsol's are those, plus the method's own difference from r²SCAN in 84 atoms. Each supercell has one k-point, away from Γ, and a cutoff of 420 eV. The dipoles' long-range part has VASP's Born charges in PBEsol, and the electronic permittivity in r²SCAN from our DFT code. It's multiplied by 1.01 in HSE06 and 0.93 in PBEsol, as fitted to their distant force constants.", "Its third- and fourth-order constants were fitted to the forces in small, randomly shaken supercells, in r²SCAN and in PBEsol. HSE06 has no fit of its own. It takes r²SCAN's, with the third order multiplied by 1.01, the ratio of the two methods' cubic forces in one shaken supercell.", "The conductivity is the lattice's alone, with three-phonon, four-phonon and natural isotope scattering, and is a mean over directions unless one is named. Relaxation times were summed over a mesh of 1,701 wavevectors, except in the three lowest branches, which our own script summed over 6,000 distinct ones that crowd towards Γ. There the three- and four-phonon rates are interpolated, with the three-phonon ones near Γ calculated on meshes two and four times as fine. For longer waves than were calculated, both are taken to fall as the square of the frequency. What the full solution of the Boltzmann equation adds to the relaxation times' result was taken from a mesh of 275 wavevectors, and the tunnelling between branches was added."], "known_error": "This method missed our pass mark against measurements at 300 K. For 11 impurities that give few free carriers, r²SCAN's added thermal resistivity is typically off by a factor of 1.6, either way, where the mark was 1.5. The worst three are off by 2.5 to 3, and the conductivity itself typically by 22%. Of 21 pairs of their samples that differ clearly, 15 are in the right order. A twelfth impurity gave no result. It's much worse for dopants that give free carriers. For five in Si, 3C-SiC and GaN, the measured added resistivity is typically four times r²SCAN's, and can be far more, probably because the carriers' own scattering is left out. So these values aren't those of a crystal with that many free carriers. The change in the force constants is cut off beyond the nearest atoms, in every method alike. Against r²SCAN's own forces for a frozen sound wave, on ten dopants, that put the bonds' part of the scattering off by about 10% in the middle of the acoustic band, and by a typical factor of 1.5 (2.7 at worst) at the lowest frequencies tested, either way. Against published calculations of 12 defects, r²SCAN's added resistivity is within 40% for nine. For three shallow dopants it's about two to four times smaller than theirs, which we haven't explained."}, "results": {"r²SCAN": {"mean_conductivity_at_300_K_without_free_carriers_W_per_m_K": {"pure": 208, "1e17 per cm³": 208, "1e18 per cm³": 205, "1e19 per cm³": 185, "1e20 per cm³": 116, "1e21 per cm³": 52.1}, "defects_per_cm3_that_lower_it_by": {"a tenth": 8.6e+18, "half": 1.4e+20}, "with_1e20_defects_per_cm3": {"fall_at_300_K_percent": 44, "added_thermal_resistivity_at_300_K_m_K_per_kW": 3.8, "conductivity_at_300_K_with_part_of_the_scattering_W_per_m_K": {"the change of mass alone": 206, "the change of the bonds alone": 117}, "other_conductivities_W_per_m_K": {"across c, at 300 K": {"pure": 143, "with_defects": 87.5}, "along c, at 300 K": {"pure": 337, "with_defects": 174}, "at 200 K": {"pure": 395, "with_defects": 181}, "at 400 K": {"pure": 137, "with_defects": 87.2}, "at 600 K": {"pure": 80.8, "with_defects": 59.2}, "with boundaries that limit free paths to 20 nm, at 300 K": {"pure": 25.1, "with_defects": 17.9}, "with boundaries that limit free paths to 100 nm, at 300 K": {"pure": 66.8, "with_defects": 36.4}, "with boundaries that limit free paths to 1000 nm, at 300 K": {"pure": 143, "with_defects": 70.7}}, "below_which_half_of_the_heat_is_carried_by_relaxation_times_at_300_K": {"frequency_THz": {"pure": 5.0}, "free_path_nm": {"pure": 260}}, "mean_scattering_rates_of_phonons_at_300_K_per_ns": {"2 THz": {"by_the_defects": 0.44, "by_their_mass_alone": 0.00064, "by_their_bonds_alone": 0.44, "in_the_pure_crystal": 5.8}, "3 THz": {"by_the_defects": 6.4, "by_their_mass_alone": 0.0044, "by_their_bonds_alone": 6.4, "in_the_pure_crystal": 13}, "4 THz": {"by_the_defects": 8.2, "by_their_mass_alone": 0.0091, "by_their_bonds_alone": 8.2, "in_the_pure_crystal": 17}, "6 THz": {"by_the_defects": 130, "by_their_mass_alone": 0.072, "by_their_bonds_alone": 130, "in_the_pure_crystal": 37}, "8 THz": {"by_the_defects": 130, "by_their_mass_alone": 0.42, "by_their_bonds_alone": 130, "in_the_pure_crystal": 52}, "12 THz": {"by_the_defects": 140, "by_their_mass_alone": 4.3, "by_their_bonds_alone": 140, "in_the_pure_crystal": 86}}}, "lowest_resonance": {"frequency_THz": 5.4}, "the_guest's_neighbours": [{"to": "2 Si", "distance_Å": 1.63, "stretching_constant_eV_per_Å2": 22.6}, {"to": "1 Si", "distance_Å": 3.43, "stretching_constant_eV_per_Å2": -0.5}], "N's_neighbours_in_the_pure_crystal": [{"to": "3 Si", "distance_Å": 1.73, "stretching_constant_eV_per_Å2": 16.2}], "principal_stiffnesses_against_moving_that_atom_alone_eV_per_Å2": {"O": [7.4, 16.2, 48.1], "N in the pure crystal": [10.6, 39.2, 39.2]}}, "HSE06": {"mean_conductivity_at_300_K_without_free_carriers_W_per_m_K": {"pure": 207, "1e17 per cm³": 207, "1e18 per cm³": 204, "1e19 per cm³": 184, "1e20 per cm³": 115, "1e21 per cm³": 51.4}, "defects_per_cm3_that_lower_it_by": {"a tenth": 8.5e+18, "half": 1.4e+20}, "with_1e20_defects_per_cm3": {"fall_at_300_K_percent": 44, "added_thermal_resistivity_at_300_K_m_K_per_kW": 3.9, "conductivity_at_300_K_with_part_of_the_scattering_W_per_m_K": {"the change of mass alone": 206, "the change of the bonds alone": 116}, "other_conductivities_W_per_m_K": {"across c, at 300 K": {"pure": 143, "with_defects": 86.5}, "along c, at 300 K": {"pure": 336, "with_defects": 172}, "at 200 K": {"pure": 391, "with_defects": 177}, "at 400 K": {"pure": 137, "with_defects": 86.7}, "at 600 K": {"pure": 81.0, "with_defects": 59.1}, "with boundaries that limit free paths to 20 nm, at 300 K": {"pure": 25.3, "with_defects": 18.0}, "with boundaries that limit free paths to 100 nm, at 300 K": {"pure": 67.2, "with_defects": 36.6}, "with boundaries that limit free paths to 1000 nm, at 300 K": {"pure": 143, "with_defects": 70.4}}, "below_which_half_of_the_heat_is_carried_by_relaxation_times_at_300_K": {"frequency_THz": {"pure": 5.0}, "free_path_nm": {"pure": 260}}, "mean_scattering_rates_of_phonons_at_300_K_per_ns": {"2 THz": {"by_the_defects": 0.45, "by_their_mass_alone": 0.00063, "by_their_bonds_alone": 0.45, "in_the_pure_crystal": 6.0}, "3 THz": {"by_the_defects": 6.3, "by_their_mass_alone": 0.0044, "by_their_bonds_alone": 6.4, "in_the_pure_crystal": 13}, "4 THz": {"by_the_defects": 8.3, "by_their_mass_alone": 0.0091, "by_their_bonds_alone": 8.3, "in_the_pure_crystal": 17}, "6 THz": {"by_the_defects": 130, "by_their_mass_alone": 0.072, "by_their_bonds_alone": 130, "in_the_pure_crystal": 37}, "8 THz": {"by_the_defects": 130, "by_their_mass_alone": 0.43, "by_their_bonds_alone": 130, "in_the_pure_crystal": 53}, "12 THz": {"by_the_defects": 140, "by_their_mass_alone": 4.3, "by_their_bonds_alone": 140, "in_the_pure_crystal": 86}}}, "lowest_resonance": {"frequency_THz": 5.4}, "the_guest's_neighbours": [{"to": "2 Si", "distance_Å": 1.63, "stretching_constant_eV_per_Å2": 22.7}, {"to": "1 Si", "distance_Å": 3.45, "stretching_constant_eV_per_Å2": -0.5}], "N's_neighbours_in_the_pure_crystal": [{"to": "3 Si", "distance_Å": 1.73, "stretching_constant_eV_per_Å2": 16.6}], "principal_stiffnesses_against_moving_that_atom_alone_eV_per_Å2": {"O": [7.4, 16.4, 49.0], "N in the pure crystal": [10.7, 40.0, 40.0]}}, "PBEsol": {"mean_conductivity_at_300_K_without_free_carriers_W_per_m_K": {"pure": 165, "1e17 per cm³": 165, "1e18 per cm³": 163, "1e19 per cm³": 148, "1e20 per cm³": 94.1, "1e21 per cm³": 41.7}, "defects_per_cm3_that_lower_it_by": {"a tenth": 9.5e+18, "half": 1.5e+20}, "with_1e20_defects_per_cm3": {"fall_at_300_K_percent": 43, "added_thermal_resistivity_at_300_K_m_K_per_kW": 4.6, "conductivity_at_300_K_with_part_of_the_scattering_W_per_m_K": {"the change of mass alone": 163, "the change of the bonds alone": 95.0}, "other_conductivities_W_per_m_K": {"across c, at 300 K": {"pure": 113, "with_defects": 70.2}, "along c, at 300 K": {"pure": 267, "with_defects": 142}, "at 200 K": {"pure": 306, "with_defects": 142}, "at 400 K": {"pure": 110, "with_defects": 71.4}, "at 600 K": {"pure": 65.5, "with_defects": 48.8}, "with boundaries that limit free paths to 20 nm, at 300 K": {"pure": 23.3, "with_defects": 16.7}, "with boundaries that limit free paths to 100 nm, at 300 K": {"pure": 59.0, "with_defects": 33.2}, "with boundaries that limit free paths to 1000 nm, at 300 K": {"pure": 118, "with_defects": 61.1}}, "below_which_half_of_the_heat_is_carried_by_relaxation_times_at_300_K": {"frequency_THz": {"pure": 4.9}, "free_path_nm": {"pure": 210}}, "mean_scattering_rates_of_phonons_at_300_K_per_ns": {"2 THz": {"by_the_defects": 0.63, "by_their_mass_alone": 0.00078, "by_their_bonds_alone": 0.64, "in_the_pure_crystal": 7.8}, "3 THz": {"by_the_defects": 6.7, "by_their_mass_alone": 0.0048, "by_their_bonds_alone": 6.7, "in_the_pure_crystal": 17}, "4 THz": {"by_the_defects": 9.0, "by_their_mass_alone": 0.01, "by_their_bonds_alone": 8.9, "in_the_pure_crystal": 21}, "6 THz": {"by_the_defects": 150, "by_their_mass_alone": 0.081, "by_their_bonds_alone": 140, "in_the_pure_crystal": 45}, "8 THz": {"by_the_defects": 140, "by_their_mass_alone": 0.46, "by_their_bonds_alone": 130, "in_the_pure_crystal": 66}, "12 THz": {"by_the_defects": 130, "by_their_mass_alone": 3.9, "by_their_bonds_alone": 130, "in_the_pure_crystal": 110}}}, "lowest_resonance": {"frequency_THz": 5.1}, "the_guest's_neighbours": [{"to": "2 Si", "distance_Å": 1.65, "stretching_constant_eV_per_Å2": 21.6}, {"to": "1 Si", "distance_Å": 3.45, "stretching_constant_eV_per_Å2": -0.4}], "N's_neighbours_in_the_pure_crystal": [{"to": "3 Si", "distance_Å": 1.73, "stretching_constant_eV_per_Å2": 16.2}], "principal_stiffnesses_against_moving_that_atom_alone_eV_per_Å2": {"O": [6.4, 15.3, 45.5], "N in the pure crystal": [9.2, 37.8, 37.8]}}}, "agreement": "At 300 K, 1e20 of these defects per cm³ lower the mean conductivity by 44% in r²SCAN, 44% in HSE06 and 43% in PBEsol. So the methods roughly agree on the added resistivity, whose largest value is 1.20 times the smallest. Beside that of the N that it replaces, the guest's mean stiffness is 19% lower in r²SCAN, 20% lower in HSE06 and 21% lower in PBEsol. In every method the change of the bonds alone scatters more than that of mass. The lowest resonance is at 5.4 THz in r²SCAN, 5.4 THz in HSE06 and 5.1 THz in PBEsol.", "structure": {"host": {"cell_in_Å": {"r²SCAN": {"a": 7.605, "c": 2.906}, "HSE06": {"a": 7.598, "c": 2.902}, "PBEsol": {"a": 7.626, "c": 2.911}}, "sites_in_r²SCAN": [["Si", "6h", 0.1754, 0.406, 0.25], ["N", "2c", 0.3333, 0.6667, 0.25], ["N", "6h", 0.3303, 0.299, 0.25]], "starting_structure": "a measured one from the Crystallography Open Database"}, "the_guest's_place_in_r²SCAN_as_fractions_of_the_cell": [0.353, 0.698, 0.25], "nearby_atoms_in_r²SCAN_in_Å_from_the_guest_with_x_along_a_and_y_in_the_plane_of_a_and_b": [["O", 0.0, 0.0, 0.0], ["Si", 1.56, 0.49, 0.0], ["Si", -1.4, 0.84, 0.0], ["N", 1.43, 2.22, 0.0], ["N", -1.45, 1.78, 1.46], ["N", -1.45, 1.78, -1.46], ["N", 2.39, 0.02, 1.45], ["N", -2.79, -0.19, 0.0], ["N", 2.39, 0.02, -1.45], ["N", -0.04, -0.24, -2.86], ["N", -0.04, -0.24, 2.86], ["N", 1.44, -2.58, 0.0], ["N", -1.04, -2.59, 1.44], ["N", -1.04, -2.59, -1.44], ["Si", 1.54, 0.45, -2.9], ["Si", 1.54, 0.45, 2.89], ["Si", -1.41, 0.82, -2.9], ["Si", -1.41, 0.82, 2.9]]}, "notes": {"on all the methods": ["These values are for this defect alone, spread at random, with no clusters or precipitates. The higher concentrations may be far more than the crystal can dissolve.", "A charged defect comes with free carriers or with other defects that balance its charge, and their own scattering is left out, as is any heat that carriers conduct. For a shallow dopant, the free carriers can scatter more than the dopant does.", "The charge's pull on the ions is included only within the supercell. In 16 tests in r²SCAN, carrying it on to 11 Å by Coulomb's law typically raised the added resistivity by about 10% (from −4 to +21%), so it's probably a little low here, unless other charges screen that pull. The rates at the lowest frequencies typically rose by half, and at most nearly threefold, while some others fell. In 56 more tests it moved the lowest resonance by over 10% in about a tenth, and at most by a factor of two.", "In r²SCAN the defect has less symmetry in the small supercell than in the large one. So where HSE06 and PBEsol split neighbours or stiffnesses that are alike in r²SCAN, that's probably their small supercell's doing.", "Spin–orbit coupling is left out.", "In r²SCAN, the added resistivity at 1e20 per cm³ changes by 0.96% without the finest mesh of wavevectors, by relaxation times, and by 1% if the second neighbours' own force constants come from the strain alone.", "Our conductivity of pure β-Si3N4 is about twice the measured one in r²SCAN and HSE06, and 1.5 times in PBEsol. Li and others (1999) found 69 W/(m K) across c and 180 along it, in single grains of a ceramic, and Tatsumi, Togo and Tanaka (arXiv:1612.08480), who quote that, calculated nearly the same. We haven't explained the gap, though fresh force constants in PBEsol gave our own value again within 5%. So our conductivities, and the shares by which defects lower them, may be much too high.", "The pure crystal's own force constants and scattering rates were calculated once beforehand, in 600 core-hours, which the runs below leave out.", "VASP prints its BRMIX warning once in a charged cell's first, rough run, since that starts from neutral atoms' density. That one is harmless."]}, "run_times": ["r²SCAN relaxation in VASP (84 atoms): 411 s on 16 vCPUs (AMD EPYC).", "r²SCAN force constants in VASP, 3 runs (84 atoms): 1,647 to 1,806 s each on 16 vCPUs (AMD EPYC).", "the change in the force constants, and the supercell's stability, 4 runs: 2 to 3 s each on 4 vCPUs (AMD EPYC, Intel Xeon).", "r²SCAN relaxation in VASP (210 atoms): 724 s on 32 vCPUs (AMD EPYC).", "r²SCAN force constants in VASP, 6 runs (210 atoms): 906 to 2,094 s each on 32 vCPUs (AMD EPYC, Intel Xeon).", "the T-matrix, and the Boltzmann equation in phono3py, 3 runs: 190 to 194 s each on 16 vCPUs (AMD EPYC).", "the scattering's phase shifts, for any resonances, 3 runs: 66 to 96 s each on 16 vCPUs (AMD EPYC).", "HSE06 relaxation in VASP (84 atoms): 685 s on 16 vCPUs (AMD EPYC).", "HSE06 force constants in VASP, 4 runs (84 atoms): 923 to 2,058 s each on 16 vCPUs (AMD EPYC).", "PBEsol relaxation in VASP (84 atoms): 134 s on 16 vCPUs (Intel Xeon).", "PBEsol force constants in VASP (84 atoms): 729 s on 16 vCPUs (Intel Xeon)."]}